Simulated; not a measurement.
{"formula": "BiSb3S6", "space_group": "P2_1/m", "property": "electric field gradients and quadrupole couplings", "method": {"name": "r²SCAN+rVV10", "program": "dft", "known_error": "In our tests on 74 crystals, 83 quadrupole couplings of various elements lay typically 10% from the measured ones, and within 25% four times in five, though small ones can be far off."}, "notes": ["The gradients are for atoms at rest. Vzz is the tensor's principal value of largest size. A coupling is the size of eQVzz/h, for the isotope's tabulated quadrupole moment Q (Stone, IAEA, INDC(NDS)-0833, 2021, and for Bi arXiv:2503.19488). A site's number counts its element's sites in the structure's order. The gradients are calculated with harder PAW data than usual, which can change the gradients at elements other than Bi by about a tenth.", "Spin–orbit coupling is left out, which can move the gradients at and beside Bi and Sb. In our tests it moved some heavy elements' by next to nothing, and Bi's in Bi₂Se₃ by over half.", "The remaining notes are on the crystal's structure and ground state.", "Without spin–orbit coupling, a narrow gap in r²SCAN+rVV10 of a compound of Sb, Te, Hg or Tl can be too wide as well as too narrow.", "With spin–orbit coupling a gap in r²SCAN+rVV10 is usually too narrow, so it needn't be nearer the real one than the gap without."], "structure": {"cell": {"a": 11.315, "b": 3.868, "c": 11.591, "beta": 100.22}, "sites": [["Bi", "2e", 0.1803, 0.25, 0.0144], ["Sb", "2e", 0.3419, 0.25, 0.4113], ["Sb", "2e", 0.5783, 0.25, 0.1589], ["Sb", "2e", 0.9665, 0.25, 0.6916], ["S", "2e", 0.1245, 0.25, 0.4525], ["S", "2e", 0.2714, 0.25, 0.7945], ["S", "2e", 0.62, 0.25, 0.4437], ["S", "2e", 0.6158, 0.25, 0.9572], ["S", "2e", 0.7844, 0.25, 0.775], ["S", "2e", 0.9592, 0.25, 0.1152]], "relaxed_in": "r²SCAN+rVV10", "starting_structure": "a calculated one from the Alexandria database"}, "values": {"sites": {"Bi": {"Vzz_1e21_V_per_m2": 5.86, "asymmetry": 0.09, "Vzz_axis": "at 87° to its shortest bond (to S)", "isotope": "209Bi", "quadrupole_coupling_size_MHz": 59.8, "highest_NQR_line_MHz": 9.97}, "Sb1": {"Vzz_1e21_V_per_m2": -15.5, "asymmetry": 0.71, "isotope": "121Sb", "quadrupole_coupling_size_MHz": 203, "highest_NQR_line_MHz": 56.3}, "Sb2": {"Vzz_1e21_V_per_m2": -26.1, "asymmetry": 0.17, "isotope": "121Sb", "quadrupole_coupling_size_MHz": 342, "highest_NQR_line_MHz": 102}, "Sb3": {"Vzz_1e21_V_per_m2": -28.7, "asymmetry": 0.02, "isotope": "121Sb", "quadrupole_coupling_size_MHz": 377, "highest_NQR_line_MHz": 113}, "S1": {"Vzz_1e21_V_per_m2": -4.97, "asymmetry": 0.3, "isotope": "33S", "quadrupole_coupling_size_MHz": 8.33, "highest_NQR_line_MHz": 4.23}, "S2": {"Vzz_1e21_V_per_m2": -9.75, "asymmetry": 0.49, "isotope": "33S", "quadrupole_coupling_size_MHz": 16.4, "highest_NQR_line_MHz": 8.5}, "S3": {"Vzz_1e21_V_per_m2": -12.2, "asymmetry": 0.48, "isotope": "33S", "quadrupole_coupling_size_MHz": 20.5, "highest_NQR_line_MHz": 10.7}, "S4": {"Vzz_1e21_V_per_m2": 8.54, "asymmetry": 0.53, "isotope": "33S", "quadrupole_coupling_size_MHz": 14.3, "highest_NQR_line_MHz": 7.5}, "S5": {"Vzz_1e21_V_per_m2": 9.85, "asymmetry": 0.49, "isotope": "33S", "quadrupole_coupling_size_MHz": 16.5, "highest_NQR_line_MHz": 8.59}, "S6": {"Vzz_1e21_V_per_m2": -6.52, "asymmetry": 0.36, "isotope": "33S", "quadrupole_coupling_size_MHz": 10.9, "highest_NQR_line_MHz": 5.59}}}, "ground_state": {"method": "r²SCAN+rVV10", "program": "dft", "energy_above_hull_meV_per_atom": 22, "magnetic_order": "none"}, "notes_on_the_results": {"notes": ["By Löwdin's projections, Bi's p orbital along the axis of Vzz holds 0.72 electrons, and the two across it 0.71 each on average. These counts move charge from anions to cations, so they compare only between sites with like neighbours, and to about 0.03 electron. So small an imbalance says little about the gradient."]}, "run_times": {"this_property": ["r²SCAN+rVV10 single point with electric field gradients (20 atoms, 90 k-points, 800 eV cutoff): 35 s on 16 vCPUs (AMD EPYC).", "r²SCAN+rVV10 single point (20 atoms, 90 k-points): 14 s on 16 vCPUs (AMD EPYC).", "Together these used 13 vCPU-minutes."]}}